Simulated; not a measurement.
{"formula": "Ba2ZnWO6", "space_group": "Fm-3m", "property": "the gap and the moments in a hybrid functional", "method": {"name": "a hybrid functional, starting from the crystal as relaxed in r²SCAN", "program": "dft", "settings": {"hybrid": "r2SCAN0"}, "run_in": "r²SCAN0", "as_run": ["The DFT code calculated the crystal as relaxed in r²SCAN, with no atom moved, in r²SCAN0, which has 25% exact exchange at every range, with the rest of exchange and correlation from r²SCAN."], "in_general": "Bands and any moments are made self-consistent in the hybrid from the ground state's magnetic order, with atoms held and without spin–orbit coupling. The less a crystal screens, the more exact exchange it needs. In our tests against 125 nonmagnetic solids' measured gaps, HSE06 was mostly nearer where PBE0 gave under 5 eV, which averaged 0.5 too wide. PBE0 was nearer above. Beyond 6.5 eV both fell short. The DFT code gives the levels and the moments, and our own scripts find the band edges among them."}, "notes": ["The DFT code calculated the crystal as relaxed in r²SCAN, with no atom moved, in r²SCAN0, which has 25% exact exchange at every range, with the rest of exchange and correlation from r²SCAN."], "values": {"band_gap_by_r²SCAN0_in_eV": 5.53}, "structure": {"cell": {"a": 8.126}, "sites": [["Ba", "8c", 0.25, 0.25, 0.25], ["Zn", "4a", 0, 0, 0], ["W", "4b", 0.5, 0.5, 0.5], ["O", "24e", 0.2627, 0, 0]], "relaxed_in": "r²SCAN", "starting_structure": "a calculated one from the Materials Project"}, "notes_on_the_results": {"notes": ["Band gap (r²SCAN0): 5.53 eV, indirect, from Γ to X. The least direct gap is 5.58 eV, at X. r²SCAN's own gap is 3.43 eV, from a point near k = (0.44, 0.44, 0.05) to X, and its least direct gap is 3.54 eV. Here k is in the reciprocal axes of the conventional cell."]}, "run_times": {"this_calculation": ["r²SCAN0 single point with band energies (10 atoms, 4×4×4 k-mesh, bands at 1 k-point): 14 s on 16 vCPUs (AMD EPYC)."]}}